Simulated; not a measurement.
{"material": "amorphous Ti₀.₇Ta₀.₃O₁.₅₆N₀.₃₉ on GaN", "family": "amorphous insulators on GaN and silicon carbide", "design": {"channel": "GaN", "host": "Ti", "guest": "Ta", "share": 0.3, "nitrogen": 0.2}, "what": "one periodic stack of amorphous Ti₀.₇Ta₀.₃O₁.₅₆N₀.₃₉ and GaN(0001), with two interfaces", "formula": "Ga120Ta11Ti26H18N135O66", "method": "Quenched from the melt with the learned potential PET-MAD, and partly relaxed in r²SCAN with the channel's inner planes held. The barriers use this stack's line-up, HSE06 edges for the channel, and dielectric-dependent PBE0 edges for the vibrating glass. The channel is two mirrored halves, whose backs are capped with hydrogen and face each other across a gap.", "check_against_measurements": {"summary": "Barriers for holes were compared with 18 photoemission values from three groups, mostly of simple oxides on GaN. A change of insulator within one group's values was 0.63 eV off, against 1.03 eV for predicting no change, but among the metal oxides alone it was hardly better than predicting no change. Barriers for electrons failed the same check (1.6 eV off, no better than no change), and oxynitrides, the interface's own dipole and the other properties are unchecked.", "properties": {"barrier for holes": {"bar": "missed, with an error in a change of 0.63 eV, where 0.5 was allowed and predicting no change gives 1.03", "least_change_taken_as_resolved": "0.65 eV"}}, "failed": {"barrier for electrons": "an error in a change of 1.63 eV, against a bar of 0.50 and 1.60 for predicting no change"}}, "known_limit": "Against 12 measured cases on GaN and SiC, ten of this method's conduction edges were within about 0.8 eV, as often high as low. MgO's was about 3 eV too low, and that of an oxide of Al and Ti 1.5 eV too high. So a change in the barrier for electrons between insulators was no better than predicting none.", "caveats": ["By our own rule, a cell is partly crystallised if its cations' strongest Bragg peak is over half a perfect crystal's. Glassy ones have 0.15 to 0.4 of it, and some lie between.", "The hybrid's gaps of these glasses can miss those of real films by about 2 eV either way. Silica's is 9.9 eV against a measured 8.9 (Afanas'ev and Stesmans, 2000), and MgO's barriers on GaN are 2.3 eV for holes and 0.1 for electrons, against a measured 1.2 and 2.8 (Supardan and colleagues, 2019)."], "against_photoemission": "This very pair wasn't compared. In the check's TiO₂ on GaN, the insulator's conduction edge over the channel's valence edge is 0.53 eV above one group's measured value, and the barrier for holes is 0.34 eV above one group's measured value. Nitrogen moves the valence edge, and this design may miss by another amount.", "quench_ps": 14.1, "partly_crystallised": false, "strongest_bragg_peak_of_the_cations": 0.25, "barriers_ev": {"electrons": 0.601, "holes": 0.008}, "r2scan_gap_at_one_k_point_ev": 1.522, "largest_force_left_ev_angstrom": 0.024, "structure_from_learned_potential": {"lattice_angstrom": [[9.567, 5.524, 0.0], [-9.567, 5.524, 0.0], [0.0, 0.0, 46.316]], "sites_fractional": [["Ga", 0.9977, 0.4992, 0.6043], ["Ga", 0.1666, 0.8321, 0.6051], ["Ga", 0.9998, 0.0011, 0.6054], ["Ga", 0.1655, 0.3336, 0.6047], ["Ga", 0.3299, 0.6636, 0.6059], ["Ga", 0.3336, 0.164, 0.6043], ["Ga", 0.4944, 0.4946, 0.6036], ["Ga", 0.6694, 0.8334, 0.6073], ["Ga", 0.5001, 0.9977, 0.6053], ["Ga", 0.6658, 0.3283, 0.6066], ["Ga", 0.8287, 0.6616, 0.6062], ["Ga", 0.8307, 0.1653, 0.6038], ["N", 0.1658, 0.6658, 0.5914], ["N", 0.333, 0.9968, 0.591], ["N", 0.1663, 0.1669, 0.5917], ["N", 0.3302, 0.4996, 0.5908], ["N", 0.5002, 0.8277, 0.593], ["N", 0.501, 0.3303, 0.5922], ["N", 0.6632, 0.6643, 0.5926], ["N", 0.8328, 0.9987, 0.592], ["N", 0.6666, 0.1664, 0.5907], ["N", 0.8299, 0.4973, 0.5918], ["N", 0.9961, 0.8309, 0.5927], ["N", 0.9982, 0.3325, 0.591], ["Ga", 0.1669, 0.6666, 0.5494], ["Ga", 0.3336, 0.9994, 0.5494], ["Ga", 0.1666, 0.1669, 0.5495], ["Ga", 0.3326, 0.5003, 0.5491], ["Ga", 0.5003, 0.8324, 0.5503], ["Ga", 0.5008, 0.3327, 0.5497], ["Ga", 0.6665, 0.667, 0.55], ["Ga", 0.833, 0.9996, 0.5496], ["Ga", 0.6667, 0.1672, 0.5493], ["Ga", 0.8324, 0.4993, 0.5497], ["Ga", 0.9994, 0.8328, 0.55], ["Ga", 0.9998, 0.3333, 0.5492], ["N", 0.0, 0.5, 0.5359], ["N", 0.1667, 0.8333, 0.5359], ["N", 0.0, 0.0, 0.5359], ["N", 0.1667, 0.3333, 0.5359], ["N", 0.3333, 0.6667, 0.5359], ["N", 0.3333, 0.1667, 0.5359], ["N", 0.5, 0.5, 0.5359], ["N", 0.6667, 0.8333, 0.5359], ["N", 0.5, 0.0, 0.5359], ["N", 0.6667, 0.3333, 0.5359], ["N", 0.8333, 0.6667, 0.5359], ["N", 0.8333, 0.1667, 0.5359], ["Ga", 0.0, 0.5, 0.4936], ["Ga", 0.1667, 0.8333, 0.4936], ["Ga", 0.0, 0.0, 0.4936], ["Ga", 0.1667, 0.3333, 0.4936], ["Ga", 0.3333, 0.6667, 0.4936], ["Ga", 0.3333, 0.1667, 0.4936], ["Ga", 0.5, 0.5, 0.4936], ["Ga", 0.6667, 0.8333, 0.4936], ["Ga", 0.5, 0.0, 0.4936], ["Ga", 0.6667, 0.3333, 0.4936], ["Ga", 0.8333, 0.6667, 0.4936], ["Ga", 0.8333, 0.1667, 0.4936], ["N", 0.1667, 0.6667, 0.4798], ["N", 0.3333, 1.0, 0.4798], ["N", 0.1667, 0.1667, 0.4798], ["N", 0.3333, 0.5, 0.4798], ["N", 0.5, 0.8333, 0.4798], ["N", 0.5, 0.3333, 0.4798], ["N", 0.6667, 0.6667, 0.4798], ["N", 0.8333, 1.0, 0.4798], ["N", 0.6667, 0.1667, 0.4798], ["N", 0.8333, 0.5, 0.4798], ["N", 0.0, 0.8333, 0.4798], ["N", 1.0, 0.3333, 0.4798], ["Ga", 0.1667, 0.6667, 0.4376], ["Ga", 0.3333, 1.0, 0.4376], ["Ga", 0.1667, 0.1667, 0.4376], ["Ga", 0.3333, 0.5, 0.4376], ["Ga", 0.5, 0.8333, 0.4376], ["Ga", 0.5, 0.3333, 0.4376], ["Ga", 0.6667, 0.6667, 0.4376], ["Ga", 0.8333, 1.0, 0.4376], ["Ga", 0.6667, 0.1667, 0.4376], ["Ga", 0.8333, 0.5, 0.4376], ["Ga", 0.0, 0.8333, 0.4376], ["Ga", 1.0, 0.3333, 0.4376], ["N", 0.0, 0.5, 0.4237], ["N", 0.1667, 0.8333, 0.4237], ["N", 0.0, 0.0, 0.4237], ["N", 0.1667, 0.3333, 0.4237], ["N", 0.3333, 0.6667, 0.4237], ["N", 0.3333, 0.1667, 0.4237], ["N", 0.5, 0.5, 0.4237], ["N", 0.6667, 0.8333, 0.4237], ["N", 0.5, 0.0, 0.4237], ["N", 0.6667, 0.3333, 0.4237], ["N", 0.8333, 0.6667, 0.4237], ["N", 0.8333, 0.1667, 0.4237], ["Ga", 0.0, 0.5, 0.3815], ["Ga", 0.1667, 0.8333, 0.3815], ["Ga", 0.0, 0.0, 0.3815], ["Ga", 0.1667, 0.3333, 0.3815], ["Ga", 0.3333, 0.6667, 0.3815], ["Ga", 0.3333, 0.1667, 0.3815], ["Ga", 0.5, 0.5, 0.3815], ["Ga", 0.6667, 0.8333, 0.3815], ["Ga", 0.5, 0.0, 0.3815], ["Ga", 0.6667, 0.3333, 0.3815], ["Ga", 0.8333, 0.6667, 0.3815], ["Ga", 0.8333, 0.1667, 0.3815], ["N", 0.1667, 0.6667, 0.3677], ["N", 0.3333, 1.0, 0.3677], ["N", 0.1667, 0.1667, 0.3677], ["N", 0.3333, 0.5, 0.3677], ["N", 0.5, 0.8333, 0.3677], ["N", 0.5, 0.3333, 0.3677], ["N", 0.6667, 0.6667, 0.3677], ["N", 0.8333, 1.0, 0.3677], ["N", 0.6667, 0.1667, 0.3677], ["N", 0.8333, 0.5, 0.3677], ["N", 0.0, 0.8333, 0.3677], ["N", 1.0, 0.3333, 0.3677], ["H", 0.3333, 1.0, 0.3456], ["H", 0.1667, 0.1667, 0.3456], ["H", 0.3333, 0.5, 0.3456], ["H", 0.5, 0.8333, 0.3456], ["H", 0.6667, 0.6667, 0.3456], ["H", 0.6667, 0.1667, 0.3456], ["H", 0.8333, 0.5, 0.3456], ["H", 0.0, 0.8333, 0.3456], ["H", 1.0, 0.3333, 0.3456], ["Ga", 0.0041, 0.5075, 0.0005], ["Ga", 0.1696, 0.8367, 0.9991], ["Ga", 0.9987, 0.0048, 0.0012], ["Ga", 0.1705, 0.3421, 0.9989], ["Ga", 0.3386, 0.6719, 0.0011], ["Ga", 0.3302, 0.1657, 0.9982], ["Ga", 0.5001, 0.5039, 0.9978], ["Ga", 0.6667, 0.8359, 0.0035], ["Ga", 0.5038, 0.0041, 0.0015], ["Ga", 0.67, 0.3416, 0.9969], ["Ga", 0.8345, 0.6734, 0.0006], ["Ga", 0.841, 0.175, 0.0004], ["N", 0.1712, 0.6722, 0.0139], ["N", 0.3348, 0.0037, 0.0137], ["N", 0.1686, 0.1733, 0.0129], ["N", 0.3373, 0.5045, 0.014], ["N", 0.5012, 0.8382, 0.0156], ["N", 0.4986, 0.3336, 0.0117], ["N", 0.6657, 0.6668, 0.0148], ["N", 0.8332, 0.0059, 0.0152], ["N", 0.6711, 0.1754, 0.0123], ["N", 0.8355, 0.5057, 0.0131], ["N", 0.0035, 0.8376, 0.0137], ["N", 0.0065, 0.3426, 0.0148], ["Ga", 0.1673, 0.6675, 0.056], ["Ga", 0.3331, 0.0006, 0.0558], ["Ga", 0.1677, 0.1683, 0.0555], ["Ga", 0.3341, 0.5002, 0.0558], ["Ga", 0.4997, 0.8337, 0.057], ["Ga", 0.4999, 0.3332, 0.0547], ["Ga", 0.666, 0.6655, 0.0564], ["Ga", 0.8336, 0.0013, 0.0567], ["Ga", 0.6678, 0.1687, 0.0554], ["Ga", 0.8333, 0.5002, 0.0556], ["Ga", 0.0007, 0.8335, 0.0559], ["Ga", 0.0017, 0.3348, 0.0562], ["N", 0.0, 0.5, 0.0699], ["N", 0.1667, 0.8333, 0.0699], ["N", 0.0, 0.0, 0.0699], ["N", 0.1667, 0.3333, 0.0699], ["N", 0.3333, 0.6667, 0.0699], ["N", 0.3333, 0.1667, 0.0699], ["N", 0.5, 0.5, 0.0699], ["N", 0.6667, 0.8333, 0.0699], ["N", 0.5, 0.0, 0.0699], ["N", 0.6667, 0.3333, 0.0699], ["N", 0.8333, 0.6667, 0.0699], ["N", 0.8333, 0.1667, 0.0699], ["Ga", 0.0, 0.5, 0.1121], ["Ga", 0.1667, 0.8333, 0.1121], ["Ga", 0.0, 0.0, 0.1121], ["Ga", 0.1667, 0.3333, 0.1121], ["Ga", 0.3333, 0.6667, 0.1121], ["Ga", 0.3333, 0.1667, 0.1121], ["Ga", 0.5, 0.5, 0.1121], ["Ga", 0.6667, 0.8333, 0.1121], ["Ga", 0.5, 0.0, 0.1121], ["Ga", 0.6667, 0.3333, 0.1121], ["Ga", 0.8333, 0.6667, 0.1121], ["Ga", 0.8333, 0.1667, 0.1121], ["N", 0.1667, 0.6667, 0.126], ["N", 0.3333, 1.0, 0.126], ["N", 0.1667, 0.1667, 0.126], ["N", 0.3333, 0.5, 0.126], ["N", 0.5, 0.8333, 0.126], ["N", 0.5, 0.3333, 0.126], ["N", 0.6667, 0.6667, 0.126], ["N", 0.8333, 1.0, 0.126], ["N", 0.6667, 0.1667, 0.126], ["N", 0.8333, 0.5, 0.126], ["N", 0.0, 0.8333, 0.126], ["N", 1.0, 0.3333, 0.126], ["Ga", 0.1667, 0.6667, 0.1682], ["Ga", 0.3333, 1.0, 0.1682], ["Ga", 0.1667, 0.1667, 0.1682], ["Ga", 0.3333, 0.5, 0.1682], ["Ga", 0.5, 0.8333, 0.1682], ["Ga", 0.5, 0.3333, 0.1682], ["Ga", 0.6667, 0.6667, 0.1682], ["Ga", 0.8333, 1.0, 0.1682], ["Ga", 0.6667, 0.1667, 0.1682], ["Ga", 0.8333, 0.5, 0.1682], ["Ga", 0.0, 0.8333, 0.1682], ["Ga", 1.0, 0.3333, 0.1682], ["N", 0.0, 0.5, 0.182], ["N", 0.1667, 0.8333, 0.182], ["N", 0.0, 0.0, 0.182], ["N", 0.1667, 0.3333, 0.182], ["N", 0.3333, 0.6667, 0.182], ["N", 0.3333, 0.1667, 0.182], ["N", 0.5, 0.5, 0.182], ["N", 0.6667, 0.8333, 0.182], ["N", 0.5, 0.0, 0.182], ["N", 0.6667, 0.3333, 0.182], ["N", 0.8333, 0.6667, 0.182], ["N", 0.8333, 0.1667, 0.182], ["Ga", 0.0, 0.5, 0.2243], ["Ga", 0.1667, 0.8333, 0.2243], ["Ga", 0.0, 0.0, 0.2243], ["Ga", 0.1667, 0.3333, 0.2243], ["Ga", 0.3333, 0.6667, 0.2243], ["Ga", 0.3333, 0.1667, 0.2243], ["Ga", 0.5, 0.5, 0.2243], ["Ga", 0.6667, 0.8333, 0.2243], ["Ga", 0.5, 0.0, 0.2243], ["Ga", 0.6667, 0.3333, 0.2243], ["Ga", 0.8333, 0.6667, 0.2243], ["Ga", 0.8333, 0.1667, 0.2243], ["N", 0.1667, 0.6667, 0.2381], ["N", 0.3333, 1.0, 0.2381], ["N", 0.1667, 0.1667, 0.2381], ["N", 0.3333, 0.5, 0.2381], ["N", 0.5, 0.8333, 0.2381], ["N", 0.5, 0.3333, 0.2381], ["N", 0.6667, 0.6667, 0.2381], ["N", 0.8333, 1.0, 0.2381], ["N", 0.6667, 0.1667, 0.2381], ["N", 0.8333, 0.5, 0.2381], ["N", 0.0, 0.8333, 0.2381], ["N", 1.0, 0.3333, 0.2381], ["H", 0.3333, 1.0, 0.2601], ["H", 0.1667, 0.1667, 0.2601], ["H", 0.3333, 0.5, 0.2601], ["H", 0.5, 0.8333, 0.2601], ["H", 0.6667, 0.6667, 0.2601], ["H", 0.6667, 0.1667, 0.2601], ["H", 0.8333, 0.5, 0.2601], ["H", 0.0, 0.8333, 0.2601], ["H", 1.0, 0.3333, 0.2601], ["N", 0.1626, 0.8282, 0.6465], ["Ti", 0.7071, 0.6814, 0.6743], ["O", 0.2471, 0.394, 0.8477], ["O", 0.0243, 0.5285, 0.9599], ["O", 0.4193, 0.5059, 0.8013], ["O", 0.4477, 0.0024, 0.8503], ["O", 0.9632, 0.8739, 0.7517], ["O", 0.3106, 0.1357, 0.6437], ["O", 0.5445, 0.5484, 0.7456], ["N", 0.5397, 0.0176, 0.6437], ["O", 0.7291, 0.8423, 0.6464], ["N", 0.4764, 0.6993, 0.9103], ["O", 0.1456, 0.8031, 0.7363], ["Ti", 0.0083, 0.371, 0.941], ["O", 0.086, 0.7975, 0.8494], ["Ti", 0.1601, 0.6901, 0.9308], ["O", 0.3011, 0.7895, 0.6957], ["O", 0.8388, 0.3332, 0.6876], ["Ti", 0.1294, 0.3275, 0.7136], ["O", 0.8341, 0.5908, 0.7452], ["O", 0.186, 0.3809, 0.9591], ["Ti", 0.5147, 0.8313, 0.9385], ["O", 0.5622, 0.0031, 0.7966], ["O", 0.6595, 0.8339, 0.9638], ["Ti", 0.9912, 0.3373, 0.6624], ["Ti", 0.862, 0.9084, 0.7771], ["Ti", 0.9671, 0.7487, 0.7277], ["O", 0.12, 0.1957, 0.9136], ["O", 0.8529, 0.1719, 0.6444], ["N", 0.5147, 0.1267, 0.9118], ["O", 0.4494, 0.7414, 0.8105], ["Ti", 0.6608, 0.5276, 0.9403], ["Ta", 0.6346, 0.0769, 0.8359], ["O", 0.8349, 0.1462, 0.8178], ["Ta", 0.2127, 0.2505, 0.8757], ["O", 0.8909, 0.2271, 0.9628], ["O", 0.7157, 0.9264, 0.9157], ["Ti", 0.6499, 0.4758, 0.7352], ["O", 0.5251, 0.647, 0.6829], ["Ta", 0.856, 0.9877, 0.675], ["N", 0.3658, 0.4166, 0.8997], ["Ti", 0.3875, 0.5818, 0.8327], ["O", 0.2166, 0.7651, 0.797], ["Ta", 0.3493, 0.5193, 0.9315], ["O", 0.0702, 0.3215, 0.7485], ["O", 0.5763, 0.3008, 0.7489], ["Ti", 0.5199, 0.4366, 0.8757], ["Ti", 0.404, 0.0957, 0.8786], ["N", 0.9744, 0.9969, 0.9613], ["Ti", 0.5048, 0.6444, 0.7739], ["O", 0.5293, 0.6217, 0.8592], ["Ti", 0.0647, 0.8743, 0.8833], ["O", 0.4403, 0.4612, 0.642], ["O", 0.8088, 0.6878, 0.9607], ["Ti", 0.3641, 0.9998, 0.9375], ["O", 0.8758, 0.337, 0.9131], ["O", 0.0892, 0.0544, 0.8621], ["N", 0.392, 0.2526, 0.8637], ["O", 0.0157, 0.0104, 0.6468], ["Ta", 0.1514, 0.6771, 0.6689], ["O", 0.3692, 0.6844, 0.9612], ["O", 0.413, 0.7286, 0.7564], ["O", 0.3069, 0.3778, 0.7002], ["Ti", 0.0645, 0.3912, 0.8375], ["Ti", 0.694, 0.284, 0.9059], ["O", 0.0768, 0.3508, 0.8023], ["Ta", 0.3245, 0.9409, 0.7189], ["O", 0.7113, 0.6847, 0.911], ["O", 0.4974, 0.9884, 0.9614], ["O", 0.1565, 0.356, 0.6444], ["O", 0.4184, 0.9932, 0.7553], ["Ti", 0.3947, 0.835, 0.7841], ["N", 0.4976, 0.5067, 0.9563], ["O", 0.2157, 0.593, 0.8418], ["Ti", 0.6037, 0.178, 0.7724], ["O", 0.792, 0.6208, 0.6457], ["Ti", 0.8204, 0.8536, 0.9413], ["O", 0.9711, 0.9024, 0.9141], ["O", 0.9418, 0.9753, 0.8123], ["N", 0.6978, 0.2456, 0.8652], ["O", 0.4941, 0.0836, 0.6993], ["Ti", 0.1733, 0.9988, 0.6617], ["Ta", 0.6574, 0.7913, 0.8848], ["O", 0.7847, 0.2444, 0.7622], ["O", 0.9892, 0.6434, 0.6913], ["O", 0.7148, 0.018, 0.6891], ["Ta", 0.8965, 0.0307, 0.8469], ["O", 0.6919, 0.5132, 0.6945], ["Ta", 0.7499, 0.3924, 0.8367], ["O", 0.0613, 0.717, 0.9047], ["O", 0.6657, 0.4953, 0.8462], ["O", 0.6404, 0.4229, 0.9033], ["N", 0.6891, 0.9556, 0.8565], ["O", 0.8728, 0.0599, 0.7611], ["Ti", 0.1212, 0.058, 0.9345], ["O", 0.344, 0.8358, 0.9194], ["O", 0.3002, 0.6401, 0.6471], ["N", 0.9918, 0.4998, 0.6459], ["Ti", 0.9243, 0.2263, 0.7772], ["O", 0.1434, 0.4758, 0.6906], ["N", 0.8489, 0.8322, 0.695], ["Ti", 0.1136, 0.6753, 0.8292], ["O", 0.1847, 0.8325, 0.9591], ["O", 0.6851, 0.7709, 0.7811], ["Ta", 0.6409, 0.1321, 0.6721], ["O", 0.2933, 0.1145, 0.958], ["O", 0.007, 0.2263, 0.8618], ["Ta", 0.3496, 0.5074, 0.6693], ["O", 0.0012, 0.1811, 0.6911], ["N", 0.6435, 0.2581, 0.8084], ["O", 0.2162, 0.0111, 0.7], ["N", 0.2373, 0.0065, 0.902], ["O", 0.8432, 0.8504, 0.8663], ["N", 0.9531, 0.4895, 0.8301], ["Ti", 0.8209, 0.4736, 0.6704], ["O", 0.1768, 0.5296, 0.9181], ["O", 0.6831, 0.3874, 0.9575], ["O", 0.6814, 0.319, 0.6473]]}, "structure_after_r2scan": {"lattice_angstrom": [[9.567, 5.524, 0.0], [-9.567, 5.524, 0.0], [0.0, 0.0, 46.316]], "sites_fractional": [["Ga", 0.9977, 0.4976, 0.605], ["Ga", 0.1663, 0.8311, 0.6053], ["Ga", 0.9992, 0.9988, 0.6057], ["Ga", 0.165, 0.3318, 0.6049], ["Ga", 0.3295, 0.6616, 0.6065], ["Ga", 0.333, 0.1625, 0.6047], ["Ga", 0.4943, 0.4933, 0.6039], ["Ga", 0.6685, 0.8308, 0.6071], ["Ga", 0.5, 0.9961, 0.6056], ["Ga", 0.6658, 0.3268, 0.607], ["Ga", 0.8279, 0.6592, 0.6066], ["Ga", 0.831, 0.1638, 0.6043], ["N", 0.166, 0.6646, 0.5918], ["N", 0.3328, 0.9959, 0.5912], ["N", 0.1657, 0.1651, 0.5919], ["N", 0.33, 0.4981, 0.591], ["N", 0.4994, 0.8258, 0.593], ["N", 0.5007, 0.3289, 0.5923], ["N", 0.6632, 0.6624, 0.5925], ["N", 0.8325, 0.9968, 0.5921], ["N", 0.6668, 0.1649, 0.5909], ["N", 0.8299, 0.4955, 0.5919], ["N", 0.9956, 0.829, 0.5928], ["N", 0.9982, 0.3313, 0.5912], ["Ga", 0.1669, 0.6665, 0.5497], ["Ga", 0.3336, 0.9993, 0.5495], ["Ga", 0.1665, 0.1667, 0.5497], ["Ga", 0.3326, 0.5003, 0.5493], ["Ga", 0.5, 0.8321, 0.5504], ["Ga", 0.5008, 0.3325, 0.5498], ["Ga", 0.6666, 0.6667, 0.5501], ["Ga", 0.8331, 0.9995, 0.5497], ["Ga", 0.6668, 0.167, 0.5495], ["Ga", 0.8325, 0.4992, 0.5499], ["Ga", 0.9992, 0.8325, 0.5502], ["Ga", 0.9998, 0.3333, 0.5494], ["N", 0.0, 0.5, 0.5359], ["N", 0.1667, 0.8333, 0.5359], ["N", 0.0, 0.0, 0.5359], ["N", 0.1667, 0.3333, 0.5359], ["N", 0.3333, 0.6667, 0.5359], ["N", 0.3333, 0.1667, 0.5359], ["N", 0.5, 0.5, 0.5359], ["N", 0.6667, 0.8333, 0.5359], ["N", 0.5, 0.0, 0.5359], ["N", 0.6667, 0.3333, 0.5359], ["N", 0.8333, 0.6667, 0.5359], ["N", 0.8333, 0.1667, 0.5359], ["Ga", 0.0, 0.5, 0.4936], ["Ga", 0.1667, 0.8333, 0.4936], ["Ga", 0.0, 0.0, 0.4936], ["Ga", 0.1667, 0.3333, 0.4936], ["Ga", 0.3333, 0.6667, 0.4936], ["Ga", 0.3333, 0.1667, 0.4936], ["Ga", 0.5, 0.5, 0.4936], ["Ga", 0.6667, 0.8333, 0.4936], ["Ga", 0.5, 0.0, 0.4936], ["Ga", 0.6667, 0.3333, 0.4936], ["Ga", 0.8333, 0.6667, 0.4936], ["Ga", 0.8333, 0.1667, 0.4936], ["N", 0.1667, 0.6667, 0.4798], ["N", 0.3333, 1.0, 0.4798], ["N", 0.1667, 0.1667, 0.4798], ["N", 0.3333, 0.5, 0.4798], ["N", 0.5, 0.8333, 0.4798], ["N", 0.5, 0.3333, 0.4798], ["N", 0.6667, 0.6667, 0.4798], ["N", 0.8333, 1.0, 0.4798], ["N", 0.6667, 0.1667, 0.4798], ["N", 0.8333, 0.5, 0.4798], ["N", 0.0, 0.8333, 0.4798], ["N", 1.0, 0.3333, 0.4798], ["Ga", 0.1667, 0.6667, 0.4376], ["Ga", 0.3333, 1.0, 0.4376], ["Ga", 0.1667, 0.1667, 0.4376], ["Ga", 0.3333, 0.5, 0.4376], ["Ga", 0.5, 0.8333, 0.4376], ["Ga", 0.5, 0.3333, 0.4376], ["Ga", 0.6667, 0.6667, 0.4376], ["Ga", 0.8333, 1.0, 0.4376], ["Ga", 0.6667, 0.1667, 0.4376], ["Ga", 0.8333, 0.5, 0.4376], ["Ga", 0.0, 0.8333, 0.4376], ["Ga", 1.0, 0.3333, 0.4376], ["N", 0.0, 0.5, 0.4237], ["N", 0.1667, 0.8333, 0.4237], ["N", 0.0, 0.0, 0.4237], ["N", 0.1667, 0.3333, 0.4237], ["N", 0.3333, 0.6667, 0.4237], ["N", 0.3333, 0.1667, 0.4237], ["N", 0.5, 0.5, 0.4237], ["N", 0.6667, 0.8333, 0.4237], ["N", 0.5, 0.0, 0.4237], ["N", 0.6667, 0.3333, 0.4237], ["N", 0.8333, 0.6667, 0.4237], ["N", 0.8333, 0.1667, 0.4237], ["Ga", 0.0, 0.5, 0.3815], ["Ga", 0.1667, 0.8333, 0.3815], ["Ga", 0.0, 0.0, 0.3815], ["Ga", 0.1667, 0.3333, 0.3815], ["Ga", 0.3333, 0.6667, 0.3815], ["Ga", 0.3333, 0.1667, 0.3815], ["Ga", 0.5, 0.5, 0.3815], ["Ga", 0.6667, 0.8333, 0.3815], ["Ga", 0.5, 0.0, 0.3815], ["Ga", 0.6667, 0.3333, 0.3815], ["Ga", 0.8333, 0.6667, 0.3815], ["Ga", 0.8333, 0.1667, 0.3815], ["N", 0.1667, 0.6667, 0.3677], ["N", 0.3333, 1.0, 0.3677], ["N", 0.1667, 0.1667, 0.3677], ["N", 0.3333, 0.5, 0.3677], ["N", 0.5, 0.8333, 0.3677], ["N", 0.5, 0.3333, 0.3677], ["N", 0.6667, 0.6667, 0.3677], ["N", 0.8333, 1.0, 0.3677], ["N", 0.6667, 0.1667, 0.3677], ["N", 0.8333, 0.5, 0.3677], ["N", 0.0, 0.8333, 0.3677], ["N", 1.0, 0.3333, 0.3677], ["H", 0.3333, 1.0, 0.3456], ["H", 0.1667, 0.1667, 0.3456], ["H", 0.3333, 0.5, 0.3456], ["H", 0.5, 0.8333, 0.3456], ["H", 0.6667, 0.6667, 0.3456], ["H", 0.6667, 0.1667, 0.3456], ["H", 0.8333, 0.5, 0.3456], ["H", 0.0, 0.8333, 0.3456], ["H", 1.0, 0.3333, 0.3456], ["Ga", 0.0041, 0.5065, 0.0007], ["Ga", 0.1697, 0.8354, 0.9992], ["Ga", 0.9979, 0.0033, 0.0012], ["Ga", 0.1703, 0.3416, 0.9991], ["Ga", 0.3386, 0.6708, 0.0008], ["Ga", 0.3292, 0.1638, 0.9982], ["Ga", 0.4998, 0.5027, 0.9981], ["Ga", 0.6663, 0.8349, 0.0033], ["Ga", 0.5037, 0.0033, 0.0013], ["Ga", 0.6691, 0.3408, 0.998], ["Ga", 0.8339, 0.672, 0.0006], ["Ga", 0.841, 0.1744, 0.0005], ["N", 0.1716, 0.6714, 0.0139], ["N", 0.3349, 0.0026, 0.0137], ["N", 0.168, 0.172, 0.0128], ["N", 0.3371, 0.5039, 0.0141], ["N", 0.5011, 0.8375, 0.0154], ["N", 0.4972, 0.3322, 0.0121], ["N", 0.6658, 0.6663, 0.0148], ["N", 0.8327, 0.0049, 0.0151], ["N", 0.671, 0.1743, 0.0125], ["N", 0.8361, 0.5054, 0.0134], ["N", 0.0034, 0.8363, 0.0137], ["N", 0.0064, 0.342, 0.0149], ["Ga", 0.1674, 0.6674, 0.0559], ["Ga", 0.3332, 0.0004, 0.0557], ["Ga", 0.1676, 0.1682, 0.0554], ["Ga", 0.334, 0.5002, 0.0558], ["Ga", 0.4996, 0.8336, 0.0568], ["Ga", 0.4993, 0.333, 0.0548], ["Ga", 0.6659, 0.6655, 0.0563], ["Ga", 0.8334, 0.0011, 0.0567], ["Ga", 0.6676, 0.1684, 0.0554], ["Ga", 0.8336, 0.5005, 0.0557], ["Ga", 0.0006, 0.8333, 0.0559], ["Ga", 0.0016, 0.3348, 0.0562], ["N", 0.0, 0.5, 0.0699], ["N", 0.1667, 0.8333, 0.0699], ["N", 0.0, 0.0, 0.0699], ["N", 0.1667, 0.3333, 0.0699], ["N", 0.3333, 0.6667, 0.0699], ["N", 0.3333, 0.1667, 0.0699], ["N", 0.5, 0.5, 0.0699], ["N", 0.6667, 0.8333, 0.0699], ["N", 0.5, 0.0, 0.0699], ["N", 0.6667, 0.3333, 0.0699], ["N", 0.8333, 0.6667, 0.0699], ["N", 0.8333, 0.1667, 0.0699], ["Ga", 0.0, 0.5, 0.1121], ["Ga", 0.1667, 0.8333, 0.1121], ["Ga", 0.0, 0.0, 0.1121], ["Ga", 0.1667, 0.3333, 0.1121], ["Ga", 0.3333, 0.6667, 0.1121], ["Ga", 0.3333, 0.1667, 0.1121], ["Ga", 0.5, 0.5, 0.1121], ["Ga", 0.6667, 0.8333, 0.1121], ["Ga", 0.5, 0.0, 0.1121], ["Ga", 0.6667, 0.3333, 0.1121], ["Ga", 0.8333, 0.6667, 0.1121], ["Ga", 0.8333, 0.1667, 0.1121], ["N", 0.1667, 0.6667, 0.126], ["N", 0.3333, 1.0, 0.126], ["N", 0.1667, 0.1667, 0.126], ["N", 0.3333, 0.5, 0.126], ["N", 0.5, 0.8333, 0.126], ["N", 0.5, 0.3333, 0.126], ["N", 0.6667, 0.6667, 0.126], ["N", 0.8333, 1.0, 0.126], ["N", 0.6667, 0.1667, 0.126], ["N", 0.8333, 0.5, 0.126], ["N", 0.0, 0.8333, 0.126], ["N", 1.0, 0.3333, 0.126], ["Ga", 0.1667, 0.6667, 0.1682], ["Ga", 0.3333, 1.0, 0.1682], ["Ga", 0.1667, 0.1667, 0.1682], ["Ga", 0.3333, 0.5, 0.1682], ["Ga", 0.5, 0.8333, 0.1682], ["Ga", 0.5, 0.3333, 0.1682], ["Ga", 0.6667, 0.6667, 0.1682], ["Ga", 0.8333, 1.0, 0.1682], ["Ga", 0.6667, 0.1667, 0.1682], ["Ga", 0.8333, 0.5, 0.1682], ["Ga", 0.0, 0.8333, 0.1682], ["Ga", 1.0, 0.3333, 0.1682], ["N", 0.0, 0.5, 0.182], ["N", 0.1667, 0.8333, 0.182], ["N", 0.0, 0.0, 0.182], ["N", 0.1667, 0.3333, 0.182], ["N", 0.3333, 0.6667, 0.182], ["N", 0.3333, 0.1667, 0.182], ["N", 0.5, 0.5, 0.182], ["N", 0.6667, 0.8333, 0.182], ["N", 0.5, 0.0, 0.182], ["N", 0.6667, 0.3333, 0.182], ["N", 0.8333, 0.6667, 0.182], ["N", 0.8333, 0.1667, 0.182], ["Ga", 0.0, 0.5, 0.2243], ["Ga", 0.1667, 0.8333, 0.2243], ["Ga", 0.0, 0.0, 0.2243], ["Ga", 0.1667, 0.3333, 0.2243], ["Ga", 0.3333, 0.6667, 0.2243], ["Ga", 0.3333, 0.1667, 0.2243], ["Ga", 0.5, 0.5, 0.2243], ["Ga", 0.6667, 0.8333, 0.2243], ["Ga", 0.5, 0.0, 0.2243], ["Ga", 0.6667, 0.3333, 0.2243], ["Ga", 0.8333, 0.6667, 0.2243], ["Ga", 0.8333, 0.1667, 0.2243], ["N", 0.1667, 0.6667, 0.2381], ["N", 0.3333, 1.0, 0.2381], ["N", 0.1667, 0.1667, 0.2381], ["N", 0.3333, 0.5, 0.2381], ["N", 0.5, 0.8333, 0.2381], ["N", 0.5, 0.3333, 0.2381], ["N", 0.6667, 0.6667, 0.2381], ["N", 0.8333, 1.0, 0.2381], ["N", 0.6667, 0.1667, 0.2381], ["N", 0.8333, 0.5, 0.2381], ["N", 0.0, 0.8333, 0.2381], ["N", 1.0, 0.3333, 0.2381], ["H", 0.3333, 1.0, 0.2601], ["H", 0.1667, 0.1667, 0.2601], ["H", 0.3333, 0.5, 0.2601], ["H", 0.5, 0.8333, 0.2601], ["H", 0.6667, 0.6667, 0.2601], ["H", 0.6667, 0.1667, 0.2601], ["H", 0.8333, 0.5, 0.2601], ["H", 0.0, 0.8333, 0.2601], ["H", 1.0, 0.3333, 0.2601], ["N", 0.1621, 0.8282, 0.6467], ["Ti", 0.6979, 0.6731, 0.6741], ["O", 0.2412, 0.3887, 0.8482], ["O", 0.025, 0.5244, 0.9603], ["O", 0.4144, 0.4971, 0.8018], ["O", 0.4482, 0.997, 0.85], ["O", 0.9596, 0.8784, 0.7503], ["O", 0.3104, 0.1351, 0.644], ["O", 0.5401, 0.5381, 0.7462], ["N", 0.5347, 0.0122, 0.6441], ["O", 0.7218, 0.835, 0.6464], ["N", 0.474, 0.693, 0.9106], ["O", 0.1391, 0.8022, 0.7363], ["Ti", 0.0062, 0.3671, 0.9408], ["O", 0.0881, 0.7902, 0.8498], ["Ti", 0.1622, 0.6859, 0.9313], ["O", 0.2941, 0.78, 0.6971], ["O", 0.8371, 0.3295, 0.6875], ["Ti", 0.1284, 0.3102, 0.7137], ["O", 0.8312, 0.5932, 0.7454], ["O", 0.1858, 0.3782, 0.9594], ["Ti", 0.5155, 0.8295, 0.9377], ["O", 0.5684, 0.0025, 0.7958], ["O", 0.6575, 0.8305, 0.9637], ["Ti", 0.9914, 0.3346, 0.6631], ["Ti", 0.8547, 0.8991, 0.7775], ["Ti", 0.9609, 0.7497, 0.7271], ["O", 0.1147, 0.1892, 0.9141], ["O", 0.854, 0.1683, 0.6446], ["N", 0.5102, 0.1223, 0.9108], ["O", 0.4488, 0.7376, 0.8117], ["Ti", 0.6584, 0.5214, 0.9405], ["Ta", 0.6327, 0.0688, 0.8361], ["O", 0.8396, 0.1528, 0.8192], ["Ta", 0.207, 0.2455, 0.8765], ["O", 0.8924, 0.2236, 0.963], ["O", 0.7095, 0.9196, 0.9152], ["Ti", 0.6492, 0.4716, 0.7349], ["O", 0.5191, 0.6414, 0.6849], ["Ta", 0.8493, 0.9808, 0.6747], ["N", 0.3618, 0.4084, 0.9001], ["Ti", 0.3808, 0.5736, 0.833], ["O", 0.219, 0.7592, 0.7963], ["Ta", 0.3479, 0.514, 0.9319], ["O", 0.0686, 0.2854, 0.7487], ["O", 0.5814, 0.2963, 0.7472], ["Ti", 0.5152, 0.4284, 0.8759], ["Ti", 0.3949, 0.0856, 0.8782], ["N", 0.9701, 0.9882, 0.9615], ["Ti", 0.505, 0.6355, 0.775], ["O", 0.5226, 0.6142, 0.8595], ["Ti", 0.0602, 0.8618, 0.8841], ["O", 0.4483, 0.468, 0.6426], ["O", 0.8058, 0.6832, 0.9608], ["Ti", 0.3632, 0.9966, 0.9377], ["O", 0.8684, 0.3335, 0.914], ["O", 0.0861, 0.0473, 0.8629], ["N", 0.3862, 0.2456, 0.8641], ["O", 0.012, 0.0041, 0.6468], ["Ta", 0.1515, 0.6776, 0.6687], ["O", 0.3657, 0.6809, 0.961], ["O", 0.4224, 0.7272, 0.757], ["O", 0.3068, 0.3664, 0.6993], ["Ti", 0.0563, 0.3805, 0.8365], ["Ti", 0.6903, 0.2785, 0.9038], ["O", 0.0786, 0.3475, 0.8013], ["Ta", 0.3186, 0.936, 0.7193], ["O", 0.7094, 0.6804, 0.9108], ["O", 0.4976, 0.9881, 0.9613], ["O", 0.1574, 0.3532, 0.6445], ["O", 0.413, 0.9858, 0.7551], ["Ti", 0.3985, 0.8311, 0.7844], ["N", 0.4966, 0.5058, 0.9568], ["O", 0.2084, 0.5848, 0.8416], ["Ti", 0.6069, 0.175, 0.7721], ["O", 0.7906, 0.615, 0.6457], ["Ti", 0.8161, 0.8467, 0.9413], ["O", 0.9678, 0.897, 0.9142], ["O", 0.9445, 0.9781, 0.8114], ["N", 0.702, 0.2431, 0.8635], ["O", 0.4893, 0.0779, 0.6992], ["Ti", 0.1718, 0.9982, 0.6619], ["Ta", 0.6541, 0.783, 0.8845], ["O", 0.7946, 0.2522, 0.7637], ["O", 0.9877, 0.6387, 0.6911], ["O", 0.7122, 0.0156, 0.6891], ["Ta", 0.8998, 0.0252, 0.8471], ["O", 0.6914, 0.5093, 0.6941], ["Ta", 0.7461, 0.3884, 0.8353], ["O", 0.058, 0.7105, 0.9058], ["O", 0.6662, 0.491, 0.8472], ["O", 0.6373, 0.4174, 0.9037], ["N", 0.6899, 0.9506, 0.8561], ["O", 0.8369, 0.0376, 0.7635], ["Ti", 0.1166, 0.0505, 0.9346], ["O", 0.3433, 0.832, 0.9196], ["O", 0.2974, 0.6369, 0.6477], ["N", 0.9941, 0.4974, 0.6465], ["Ti", 0.9203, 0.2151, 0.7783], ["O", 0.1398, 0.4616, 0.6917], ["N", 0.8397, 0.8234, 0.6947], ["Ti", 0.111, 0.6686, 0.8282], ["O", 0.1855, 0.8288, 0.9593], ["O", 0.686, 0.7492, 0.7845], ["Ta", 0.636, 0.1279, 0.6722], ["O", 0.2897, 0.1081, 0.9582], ["O", 0.0061, 0.2196, 0.8626], ["Ta", 0.3467, 0.5014, 0.6699], ["O", 0.9989, 0.1697, 0.6905], ["N", 0.6328, 0.2557, 0.8071], ["O", 0.2117, 0.0097, 0.7002], ["N", 0.2332, 0.9977, 0.9024], ["O", 0.8409, 0.8436, 0.8659], ["N", 0.949, 0.4842, 0.8287], ["Ti", 0.8213, 0.4728, 0.6707], ["O", 0.1745, 0.5243, 0.9184], ["O", 0.6793, 0.3875, 0.9593], ["O", 0.6813, 0.3145, 0.6473]]}, "definitions": "The barrier for holes is the channel's valence edge less the insulator's, and that for electrons is the insulator's conduction edge less the channel's. By our own rule, the glass's valence edge passes over one filled level for every 20 anions, which in oxides usually puts it 0.2 to 0.7 eV under the highest, and with nitrogen can put it further. Its conduction edge passes over up to as many empty levels that are spread over fewer than ten atoms.", "run_times": ["r²SCAN and HSE06 on the channel's crystal (4 atoms): 11 s on 16 vCPUs (Intel Xeon).", "melt, quench and vibrations of the glass with PET-MAD, 6 runs (109 atoms): 1,966 to 2,389 s each on 4 vCPUs (AMD EPYC).", "r²SCAN relaxation of the glass in the DFT code, 6 runs (109 atoms): 270 to 823 s each on 16 vCPUs (AMD EPYC).", "levels of the glass in the DFT code, once with HSE06 and twice with dielectric-dependent PBE0, 6 runs (109 atoms): 324 to 640 s each on 16 vCPUs (AMD EPYC, Intel Xeon).", "melt and quench of the insulator on the channel with PET-MAD, 10 runs (286 atoms): 1,251 to 1,834 s each on 16 vCPUs (AMD EPYC).", "r²SCAN relaxation of the stack in the DFT code, 10 runs (376 atoms): 429 to 1,121 s each on 16 vCPUs (AMD EPYC)."]}